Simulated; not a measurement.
{"formula": "BaAg2Au", "space_group": "R-3m", "property": "orbital make-up of the electronic states", "method": {"name": "r²SCAN, with Löwdin's projections of the states", "program": "our DFT code", "known_error": "In our tests on 61 crystals, our DFT code and VASP agreed within 0.05 eV on a centre and 1 point on a share nine times in ten, but another choice of orbitals often changes a share by 10 to 60% of itself, and typically moves a centre by 0.1 eV, or by 0.3 for an early metal's d and 0.7 for a metal's p."}, "notes": ["Our DFT code projects the states on free atoms' orbitals, made orthogonal by Löwdin's method, and our own script averages over energy, so counts and shares are approximate.", "A shell's centre is the mean energy of the middle 80% of its filled states, over all its element's atoms, and its marks are the means around their 10% and 90% points. Its count includes its share of the bonds, so a formally empty shell has one too.", "Energies are from the Fermi level, and states are counted down to −12 eV, or −17 for Ba 5p. A shell may have gaps between its marks, so its centre is a mean and needn't be a level. Weight in a distant band can pull a mark far out, and the centre too.", "Densities of states are of both spins, and are converged to about 5%, except beside narrow peaks and in dips. Those at the Fermi level are averaged over about 0.1 eV, so beside a steep edge they take in its tail.", "The empty d shell of Ba is projected on for the shares, and not for the counts.", "The d shell of Ba is wide enough to take in part of the neighbours' states, so its weight at the Fermi level can be too high.", "These states are calculated without spin–orbit coupling, which would split Au 5d and Ba 5p."], "caution": "Some of these results are doubtful; see the notes after them.", "structure": {"cell": {"a": 4.764, "c": 16.418}, "sites": [["Ba", "3a", 0, 0, 0], ["Ag", "6c", 0, 0, 0.1999], ["Au", "3b", 0, 0, 0.5]], "relaxed_in": "r²SCAN", "starting_structure": "a calculated one from the Alexandria database"}, "values": {"filled_shells": {"Ba 5p": {"electrons_per_atom": 6.0, "centre_eV": -14.22, "lower_mark_eV": -14.3, "upper_mark_eV": -14.1}, "Ag 4d": {"electrons_per_atom": 9.9, "centre_eV": -4.83, "lower_mark_eV": -5.9, "upper_mark_eV": -3.5}, "Au 5d": {"electrons_per_atom": 9.8, "centre_eV": -4.2, "lower_mark_eV": -5.9, "upper_mark_eV": -3.2}}, "states_at_the_fermi_level_per_eV_per_atom": 0.4, "mean_states_per_eV_per_atom_in_ranges_from_the_fermi_level": {"−1.5 to 0 eV": 0.34, "−0.3 to 0 eV": 0.43, "0 to 0.3 eV": 0.37, "0 to 1.5 eV": 0.58}, "shares_at_the_fermi_level_percent": {"Ba 5d": 42, "Au 5d": 6, "Ag 4d": 5, "the rest": 48}, "states_at_the_fermi_level_per_eV_per_atom_of_its_element": {"Ba 5d": 0.66, "Ag 4d": 0.039, "Au 5d": 0.091}}, "ground_state": {"method": "r²SCAN", "program": "our DFT code", "energy_above_hull_meV_per_atom": 108, "magnetic_order": "none"}, "notes_on_the_results": {"notes": ["Within 1.5 eV of the Fermi level the density of states, per eV and atom and averaged over about 0.1 eV, is highest (0.86) at +1.05 eV. Within 1.5 eV of the Fermi level it is lowest (0.25) at the lower end of that range.", "The rest of the states lies in shells that aren't named, such as most elements' outer s, or in no orbital, as between the atoms. At the Fermi level it is so large that the named shells are a poor description. Most metals' empty p shells aren't projected on, so their neighbours' counts and shares take in part of that weight."]}, "run_times": {"this_property": ["Our DFT code, r²SCAN single point with density of states, 2 runs (4 atoms, 9×9×9 k-mesh, 16×16×16 k-mesh for the density of states): 42 to 45 s each on 4 vCPUs (Intel Xeon).", "Of these, the runs added for the analysis of the shells (methods run: r²SCAN) used 2.8 vCPU-minutes.", "Of these, the runs added for the analysis of the Fermi level (methods run: r²SCAN) used 3.0 vCPU-minutes.", "A calculation may also rest on runs that weren't added for it."]}}